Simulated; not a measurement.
{"formula": "K4GaCl5", "space_group": "I4/m", "property": "refractive index and optical absorption", "method": {"name": "r²SCAN+rVV10 by independent particles, moved to HSE06's gap, without excitons, local fields, phonons or spin–orbit coupling", "program": "dft", "known_error": "In our tests on 54 crystals with direct gaps over 1.2 eV, it missed the refractive index measured below the gap by 3% on average, while Abbe numbers were about a quarter too high, and absorption near the edge was often only half the measured."}, "notes": ["The onsets rest on HSE06's gap, which is too narrow in such halides, and leave out excitons, which lower a real edge and so take back part of that error. In our tests on five, that gap lay from 1.5 eV under the measured edge of absorption to 0.3 above it.", "Coordinates of k are in the reciprocal axes of the conventional cell.", "The remaining notes are on the crystal's structure and ground state.", "The gap of a halide in r²SCAN+rVV10 is typically 25 to 35% too narrow, by our tests."], "structure": {"cell": {"a": 9.78, "c": 6.188}, "sites": [["K", "8h", 0.2015, 0.4003, 0], ["Ga", "2a", 0, 0, 0], ["Cl", "2b", 0, 0, 0.5], ["Cl", "8h", 0.0974, 0.7043, 0]], "relaxed_in": "r²SCAN+rVV10", "starting_structure": "a calculated one, made by putting other elements into a structure from the Materials Project or the Crystallography Open Database and relaxing it with the learned potential PET-OMat"}, "values": {"refractive_index_at_long_wavelengths": 1.69, "electronic_permittivity": 2.84, "refractive_index_at_589_nm": 1.72, "refractive_index_at_589_nm_by_polarisation": {"across c": 1.71, "along c": 1.75}, "birefringence_at_long_wavelengths": 0.026, "birefringence_at_589_nm": 0.039, "abbe_number": 24, "onset_of_direct_absorption_at_1_per_μm_eV": 4.46, "onset_above_band_gap_eV": 0.01, "onset_of_direct_absorption_at_10_per_μm_eV": 4.46, "direct_absorption_at_589_nm_per_μm": 0, "efficiency_of_an_ideal_solar_cell_0.5_μm_thick_by_direct_absorption_percent": 0.0}, "ground_state": {"method": "r²SCAN+rVV10", "program": "dft", "energy_above_hull_meV_per_atom": 70, "magnetic_order": "none"}, "notes_on_the_results": {"notes": ["Every transition is moved up by 0.61 eV, which makes the least direct gap 4.46 eV, as in HSE06. That is also its band gap, to within 0.02 eV.", "The transition across r²SCAN+rVV10's least direct gap, at the zone-boundary point k = (0.5, 0.5, 0.5), is allowed: its Kane energy 2|p|²/m is 3.36 eV, as a mean over polarisations (0.00 across c and 10 along c).", "Some polarisation reaches 1 per μm at 4.46 eV, and at 5.08 eV all of them do, a spread of 0.62 eV. By axis, it is first reached at 5.08 eV across c and 4.46 eV along c.", "Up to 11 eV, the mean ε₂, smoothed by 0.1 eV, has peaks of 1.9 at 5.8 eV, 4.8 at 7.1 eV and 3.1 at 9.8 eV."]}, "run_times": {"this_property": ["HSE06 single point with band energies (10 atoms, 3×3×3 k-mesh, bands at 2 k-points): 16 s on 16 vCPUs (Intel Xeon).", "r²SCAN+rVV10 single point with independent-particle optics (10 atoms, 81 k-points, 95 bands, k·p interpolation between the k-points): 51 s on 4 vCPUs (Intel Xeon).", "r²SCAN+rVV10 single point with independent-particle optics (10 atoms, 81 k-points, 1 k-point for the optics, 26 empty bands): 40 s on 4 vCPUs (Intel Xeon).", "Together these used 10 vCPU-minutes."]}}